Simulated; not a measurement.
{"formula": "BaZnSnF6", "space_group": "P3", "property": "lattice thermal conductivity", "of": {"temperature_K": 300}, "method": {"name": "the phonons' Boltzmann equation with three-phonon, four-phonon and isotope scattering, and wave-like tunnelling between branches, on forces from r²SCAN", "program": "The DFT code, phono3py 4.13 and FourPhonon 1.3, with our own scripts for the force constants", "known_error": "In our tests near 300 K, some in PBEsol, crystals that were too anharmonic for this method or had imaginary modes came out at 0.3 to 4 times the measured value."}, "notes": ["The crystal is taken as perfectly ordered, and any mixing of its elements on one kind of site, as in a solid solution, would usually lower the conductivity, and greatly if their masses differ widely.", "An element's sites are numbered in the order in which the structure lists them.", "Wavevectors q are in the reciprocal axes of the conventional cell.", "The values leave out spin–orbit coupling.", "The remaining notes are on the crystal's structure and ground state.", "The gap of a halide in r²SCAN is typically 25 to 35% too narrow, by our tests."], "caution": "Some of these results are doubtful; see the notes after them.", "values": {"conductivity_W_per_m_K": null}, "structure": {"cell": {"a": 5.852, "c": 4.541}, "sites": [["Ba", "1a", 0, 0, 0], ["Zn", "1b", "1/3", "2/3", 0.3567], ["Sn", "1c", "2/3", "1/3", 0.4383], ["F", "3d", 0.1032, 0.7852, 0.5371], ["F", "3d", 0.4678, 0.0173, 0.1078]], "relaxed_in": "r²SCAN", "starting_structure": "a calculated one from the Alexandria database"}, "ground_state": {"method": "r²SCAN", "program": "dft", "energy_above_hull_meV_per_atom": 49, "magnetic_order": "none"}, "notes_on_the_results": {"notes": ["The conductivity isn't settled, since at 300 K the calculated widths of its phonons are on average 18.2% of their frequencies, counting none as over 100%, and we trust this perturbation theory only up to 8%. Without four-phonon scattering, whose calculated rates are unsure once they are so high, the mean width would be 11.7%. The fitted force constants give no imaginary phonon.", "The solution itself came to 0.88 W/(m K), as a mean over directions. That and the figures below may be far off, and count as no values. In our tests, crystals that were too anharmonic mostly came out at 0.4 to 0.9 times their measured conductivities, but CuI at 4 times. The force constants were fitted to the forces in 158 randomly displaced supercells, with Born charges found by perturbation theory with r²SCAN.", "By direction, the solution came to 1.02 W/(m K) in the plane of a and b, and 0.61 along c.", "The heat capacity is 2.51 MJ/(m³ K). In displacements as large as classical thermal motion's, the cubic forces are 24% of the harmonic ones. The strongest bonds set that figure, which says little of a loosely held atom. Over all the modes, most of which carry little heat, the phonons' widths are on average 18.2% of their frequencies, and would be 11.7% without four-phonon scattering. Four-phonon collisions make 33% of the scattering of those that carry the heat.", "Half of the heat is carried by phonons below 33 cm⁻¹, and nine tenths below 207, in a spectrum that reaches 470. Half is carried by free paths of over 5.4 nm, in modes that hold 0.37% of the heat capacity. Half is carried by phonons that are faster than 2.0 km/s, and half by those that live longer than 2.2 ps. These medians follow whichever modes still carry the heat, so more scattering can raise them.", "By frequency, in steps of 50 cm⁻¹ from zero, the shares of the heat are 67, 14, 6, 2, 3 and 3%, with 5% above 300. By branch, counted from the lowest at each wavevector, the first 6 carry 25, 27, 22, 2, 2 and 3%, and the other 21 together 19%.", "These are the 8 modes with the largest shares of the heat on this mesh of 1,053 wavevectors, each with its number of equivalent wavevectors, its frequency, speed and lifetime, and their joint share: branch 1 at q = (1/9, 0, 0), ×6, 15 cm⁻¹, 2.1 km/s, 23 ps, 10.9%; branch 3 at q = (1/9, 0, 0), ×6, 29 cm⁻¹, 3.8 km/s, 4.2 ps, 6.4%; branch 2 at q = (1/9, 0, 0), ×6, 17 cm⁻¹, 2.1 km/s, 9.3 ps, 4.2%; branch 3 at q = (0, 0, 1/13), ×2, 19 cm⁻¹, 3.4 km/s, 11 ps, 3.3%; branch 3 at q = (0, 1/9, 1/13), ×6, 35 cm⁻¹, 3.5 km/s, 2.9 ps, 3.0%; branch 2 at q = (1/9, 0, 1/13), ×6, 20 cm⁻¹, 2.0 km/s, 8.3 ps, 2.8%; branch 1 at q = (1/9, 0, 1/13), ×6, 17 cm⁻¹, 1.9 km/s, 8.2 ps, 2.6%; branch 2 at q = (0, 1/9, 1/13), ×6, 21 cm⁻¹, 2.2 km/s, 6.2 ps, 2.4%. The modes nearest Γ also stand for the longer waves that the mesh misses, so their shares, and those of the lowest frequencies, depend on the mesh. The four-phonon rates are sampled at random, so the lifetime and share of a mode that is scattered mostly that way can be far off.", "It would be 23% higher without four-phonon scattering, the same with one isotope of each element, and the same by relaxation times, which treat every collision as resisting the flow. Tunnelling between modes gives 63% of it, or 0.55 W/(m K), which is left out of the shares of the heat above. Our own correction for the longest sound waves, which phono3py's mesh samples poorly, gives 6% of the conductivity. In grains of 100 nm, whose walls scatter every phonon, it is 0.84 W/(m K), or 95% as much. That includes 0.55 W/(m K) of tunnelling, which was calculated again with the walls' scattering added to the modes' widths. Of the heat in those grains, tunnelling aside, half is carried below 36 cm⁻¹ and nine tenths below 237, and the lowest three branches carry 70%. With tunnelling, the conductivity within such a grain is 0.97 W/(m K) along a, 0.97 along b and 0.57 along c. Tunnelling isn't calculated again for the mean values without four-phonon scattering and with one isotope of each element, but is held at 0.55 W/(m K).", "By the fitted force constants, the lowest optical mode at Γ is 61 cm⁻¹, moving the atoms mostly perpendicular to c, with 64% of its kinetic energy on F (56% on F1) and 35% on Sn; and the lowest mode of the waves that double the cell, at L, is 32 cm⁻¹, with 45% of its kinetic energy on Ba, 24% on F (12% on F1 and 12% on F2), 19% on Zn and 12% on Sn. Under 40 cm⁻¹ the fit can be off by tens of cm⁻¹, and can hide a weak instability. A mode can be low because its atoms are heavy, so these shares needn't show which atom is held most loosely.", "At 300 K its phonons are strongly damped. Heat then also shifts their frequencies, which is left out, and can change the value by a third or more.", "A separate calculation of its harmonic spectrum, by frozen waves, found no imaginary mode at its own wavevectors."]}, "run_times": {"this_property": ["Drawing of randomly displaced supercells: 2 s on 4 vCPUs (AMD EPYC).", "r²SCAN single point, 142 runs: from 8 s (36 atoms, 3 k-points) to 25 s (45 atoms, 9 k-points) on 4 vCPUs (AMD EPYC), summing to 38 min.", "r²SCAN single point, 20 runs (45 atoms, 12 k-points): 7 to 12 s each on 16 vCPUs (AMD EPYC), summing to 3.1 min.", "r²SCAN DFPT permittivity and Born charges with their ground state (9 atoms, 80 k-points, further k-points of its own for the field's response): 9 s on 16 vCPUs (AMD EPYC).", "phono3py and FourPhonon, phonon Boltzmann transport with three-phonon scattering and randomly sampled four-phonon processes, after a fit of force constants to given forces (9 atoms, 1,053 three-phonon q-points): 3.7 min on 16 vCPUs (AMD EPYC).", "Together these used 4.4 vCPU-hours."]}}